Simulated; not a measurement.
{"material": "amorphous Si₀.₉Zr₀.₁O₂ on monolayer WS₂", "family": "amorphous insulators on monolayer channels", "design": {"channel": "WS2", "host": "Si", "guest": "Zr", "share": 0.1, "nitrogen": 0}, "what": "one periodic stack of amorphous Si₀.₉Zr₀.₁O₂ and monolayer WS₂, with two interfaces", "formula": "W12Zr4H8O86S24Si37", "method": "A stack is periodic, with one perfect trigonal prismatic sheet of 12 formula units between the two faces of a film of the insulator. The film was melted and quenched alone by the learned potential PET-MAD, with every mass set to 25 u, and four hydrogens on each face, which extra anions balance (two H₂O in an oxide). Restraints kept it within 21 Å, the anions apart, and each hydrogen on an anion near its face. That potential, with D3's dispersion, laid the sheet on the film and set the stack's height. Then r²SCAN+rVV10 relaxed its atoms for up to about eight steps at Γ, and r²SCAN at one other k-point lined up the sheet and the film's middle by the potentials at their atoms. The insulator's edges are medians over 6 cells of the glass alone, which PET-MAD quenched and r²SCAN relaxed. They are from PBE0 with 1/ε∞ of exact exchange, in one snapshot of PET-MAD's zero-point and 300 K vibrations. The sheet is cut from the 2H crystal, as r²SCAN+rVV10 relaxes that. Its edges are the free sheet's in HSE06, each moved as spin–orbit coupling moves r²SCAN's. The code is our DFT code, but for the crystal, the spin–orbit shifts and the glass's ε∞, which are VASP's.", "check_against_measurements": {"summary": "This method failed its check, against 20 barriers for holes by photoemission on MoS₂ and WS₂ of one or more layers. A change of insulator was 1.31 eV off (root mean square), where 0.5 was allowed and predicting no change gives 1.28. The values were 1.0 eV off, and the worst, one each of TiO₂ and ZnO, 2.5 eV. Three changes of channel on silica were 0.95 eV off, against 0.57. Six conduction edges by internal photoemission were from 0.4 eV too low to 1.4 eV too high. These figures are from before hydrogen was tethered to the anions in the melt. The channel's gap, which the barrier for electrons subtracts, is unchecked, as are the density, the permittivity and the bonds.", "properties": {}}, "caveats": ["The barriers rest on the dipoles of the film's faces, which the potential and the assumed amount of hydrogen set, and the standard errors leave that out. The potential feels no long-range field, and nothing keeps a film unpolarised. So a stack's barriers are for the film's middle, between faces whose own can differ by 2 eV. An insulator that is grown on a sheet may meet it quite differently, and its screening of the sheet's gap isn't included.", "A stack has a gap if r²SCAN gives it over 0.3 eV at its one k-point. The others are averaged in, and the mean is unsound if they are the majority.", "By our own rule, a cell is partly crystallised if its cations' strongest Bragg peak is over half a perfect crystal's. Glassy ones have 0.15 to 0.4 of it, and some lie between.", "The hybrid's gaps of these glasses can miss those of real films by about 2 eV either way. Silica's is 9.9 eV against a measured 8.9 (Afanas'ev and Stesmans, 2000).", "The quick quench leaves defects in some films, such as molecules of water, or silicon with under four anions."], "against_photoemission": "This very pair wasn't compared. In the check's SiO₂ on monolayer WS₂, the barrier for holes is 0.97 eV above one group's measured value. In the check's SiO₂ on multilayer WS₂, the insulator's conduction edge over the channel's valence edge is 0.59 eV above one group's measured value, and the barrier for holes is 0.85 eV above one group's measured value. This design may miss by another amount.", "this_stack": {"electron_barrier_ev": 3.07, "hole_barrier_ev": 4.23, "r2scan_gap_at_one_k_point_ev": 2.48}, "mean_of_all_stacks": {"electron_barrier_ev": 2.799, "hole_barrier_ev": 4.501, "percent_with_a_gap": 100.0}, "partly_crystallised": false, "strongest_bragg_peak_of_the_cations": 0.186, "closest_pair_across_without_hydrogen": {"atoms": "S–O", "angstrom": 2.9}, "hydrogens_on_no_anion": 0, "oxygens_with_two_or_more_hydrogens": 0, "silicons_with_under_four_anions": 0, "quench_ps": 14.4, "structure_from_learned_potential": {"lattice_angstrom": [[10.97, 0.0, 0.0], [-5.485, 9.5, 0.0], [0.0, 0.0, 29.132]], "sites_fractional": [["W", 0.1657, 0.6631, 0.0485], ["S", 0.8329, 0.3301, 0.9945], ["S", 0.8314, 0.3292, 0.1018], ["W", 0.332, 0.9961, 0.0479], ["S", 0.9996, 0.6642, 0.9949], ["S", 0.9993, 0.6628, 0.1023], ["W", 0.1659, 0.1634, 0.0484], ["S", 0.8343, 0.8306, 0.996], ["S", 0.8325, 0.8305, 0.1027], ["W", 0.3321, 0.4966, 0.0484], ["S", 0.999, 0.1629, 0.9949], ["S", 0.9999, 0.1639, 0.1021], ["W", 0.4985, 0.8292, 0.0485], ["S", 0.166, 0.4969, 0.9947], ["S", 0.166, 0.4967, 0.1021], ["W", 0.4997, 0.3308, 0.0471], ["S", 0.1652, 0.9963, 0.9948], ["S", 0.168, 0.9986, 0.1021], ["W", 0.6662, 0.6635, 0.0488], ["S", 0.3318, 0.3301, 0.9941], ["S", 0.3341, 0.3301, 0.1013], ["W", 0.8335, 0.9969, 0.0487], ["S", 0.4994, 0.6631, 0.9955], ["S", 0.499, 0.6634, 0.1022], ["W", 0.6663, 0.1635, 0.0477], ["S", 0.3325, 0.8295, 0.9947], ["S", 0.3328, 0.831, 0.1019], ["W", 0.8329, 0.4966, 0.0483], ["S", 0.4991, 0.1626, 0.9939], ["S", 0.4993, 0.1648, 0.0999], ["W", 0.0001, 0.8302, 0.0491], ["S", 0.6673, 0.4989, 0.9944], ["S", 0.6649, 0.4953, 0.1017], ["W", 0.9994, 0.3302, 0.0484], ["S", 0.6662, 0.9954, 0.9949], ["S", 0.6657, 0.9974, 0.1016], ["O", 0.6822, 0.8714, 0.4477], ["Si", 0.4604, 0.9524, 0.6349], ["O", 0.9928, 0.4678, 0.5689], ["O", 0.739, 0.5864, 0.5364], ["O", 0.1232, 0.2563, 0.449], ["O", 0.791, 0.8413, 0.2208], ["Si", 0.8862, 0.9895, 0.7285], ["O", 0.7328, 0.8191, 0.5325], ["Si", 0.1588, 0.2944, 0.3961], ["Si", 0.2269, 0.3206, 0.2586], ["O", 0.0573, 0.706, 0.6047], ["O", 0.9954, 0.3712, 0.7266], ["Si", 0.8864, 0.3585, 0.6879], ["O", 0.2496, 0.1618, 0.7923], ["Si", 0.4126, 0.0767, 0.3169], ["O", 0.3892, 0.0833, 0.2617], ["Si", 0.1864, 0.2259, 0.7565], ["Si", 0.573, 0.1944, 0.7011], ["O", 0.5054, 0.1694, 0.7519], ["Si", 0.735, 0.8763, 0.2678], ["O", 0.9261, 0.6609, 0.3619], ["O", 0.6787, 0.7498, 0.9105], ["O", 0.4502, 0.6617, 0.4118], ["Si", 0.6477, 0.9364, 0.7882], ["Si", 0.9527, 0.151, 0.3132], ["O", 0.4866, 0.4862, 0.3309], ["Si", 0.6662, 0.0713, 0.5644], ["O", 0.8782, 0.2461, 0.6514], ["O", 0.7082, 0.3132, 0.8143], ["O", 0.4569, 0.8065, 0.6457], ["O", 0.3184, 0.8758, 0.7259], ["O", 0.3056, 0.9364, 0.6403], ["O", 0.4471, 0.3798, 0.8378], ["O", 0.1952, 0.4544, 0.386], ["O", 0.734, 0.3071, 0.7102], ["Si", 0.0893, 0.6371, 0.5605], ["O", 0.0188, 0.6744, 0.5172], ["O", 0.5077, 0.0071, 0.583], ["Zr", 0.3543, 0.6144, 0.6059], ["Si", 0.0434, 0.1996, 0.497], ["O", 0.277, 0.2159, 0.6195], ["O", 0.1975, 0.6292, 0.6627], ["O", 0.1598, 0.3382, 0.7823], ["Si", 0.0635, 0.6505, 0.6551], ["O", 0.6683, 0.6072, 0.8036], ["O", 0.9237, 0.0373, 0.4909], ["Zr", 0.7789, 0.6344, 0.7481], ["O", 0.3131, 0.3081, 0.7111], ["O", 0.571, 0.6104, 0.4784], ["O", 0.6079, 0.723, 0.2846], ["O", 0.8872, 0.5573, 0.7762], ["Si", 0.8625, 0.4512, 0.8187], ["O", 0.4797, 0.8206, 0.9007], ["O", 0.869, 0.8383, 0.7399], ["O", 0.9601, 0.2812, 0.5093], ["O", 0.663, 0.9737, 0.2584], ["O", 0.9905, 0.4173, 0.8155], ["Si", 0.675, 0.1053, 0.2885], ["Si", 0.5768, 0.7698, 0.8744], ["Si", 0.3442, 0.2115, 0.839], ["O", 0.241, 0.1627, 0.883], ["O", 0.0622, 0.2572, 0.2741], ["O", 0.4992, 0.0375, 0.1863], ["Zr", 0.1276, 0.8023, 0.3759], ["Si", 0.312, 0.621, 0.3816], ["Si", 0.2272, 0.9077, 0.6903], ["O", 0.252, 0.6737, 0.5615], ["O", 0.1565, 0.2214, 0.5371], ["O", 0.0166, 0.1389, 0.6135], ["O", 0.5085, 0.608, 0.569], ["Si", 0.8633, 0.7102, 0.405], ["Si", 0.4494, 0.486, 0.7141], ["O", 0.0142, 0.8565, 0.4156], ["O", 0.4435, 0.1419, 0.839], ["O", 0.8741, 0.9805, 0.3], ["O", 0.2346, 0.7086, 0.394], ["O", 0.7992, 0.0307, 0.7638], ["O", 0.6753, 0.0209, 0.5135], ["O", 0.4999, 0.2802, 0.1996], ["O", 0.213, 0.594, 0.7625], ["O", 0.6066, 0.5145, 0.7091], ["O", 0.6774, 0.8743, 0.8348], ["O", 0.4245, 0.5167, 0.7664], ["O", 0.2174, 0.4115, 0.6032], ["Si", 0.3901, 0.3177, 0.3392], ["O", 0.5924, 0.0383, 0.8065], ["Si", 0.1667, 0.2509, 0.5921], ["O", 0.6617, 0.21, 0.2517], ["O", 0.5659, 0.0632, 0.6737], ["O", 0.2268, 0.0539, 0.6972], ["O", 0.821, 0.4181, 0.499], ["Si", 0.602, 0.7072, 0.4329], ["Si", 0.5025, 0.5321, 0.8154], ["O", 0.4654, 0.6212, 0.8507], ["Si", 0.8521, 0.5783, 0.5017], ["Si", 0.8797, 0.3495, 0.5352], ["O", 0.2656, 0.9603, 0.3384], ["O", 0.0683, 0.7732, 0.6891], ["Si", 0.7558, 0.9392, 0.4962], ["Si", 0.0906, 0.4366, 0.772], ["O", 0.0313, 0.1855, 0.3624], ["Si", 0.6318, 0.6494, 0.5312], ["O", 0.7452, 0.0195, 0.5994], ["O", 0.2213, 0.2653, 0.2068], ["O", 0.2991, 0.2851, 0.3856], ["O", 0.2836, 0.2516, 0.296], ["Si", 0.4553, 0.5926, 0.3002], ["Zr", 0.3587, 0.7182, 0.7177], ["Si", 0.3227, 0.1979, 0.6695], ["O", 0.3402, 0.4918, 0.2609], ["O", 0.7456, 0.2399, 0.5651], ["O", 0.919, 0.5084, 0.6674], ["Si", 0.5662, 0.168, 0.8027], ["O", 0.8315, 0.615, 0.4504], ["O", 0.5383, 0.8163, 0.7543], ["O", 0.8681, 0.5201, 0.8687], ["O", 0.5411, 0.0433, 0.3231], ["O", 0.487, 0.2478, 0.6691], ["O", 0.8229, 0.1831, 0.3153], ["O", 0.4037, 0.5683, 0.6797], ["O", 0.7131, 0.7026, 0.3959], ["Si", 0.8687, 0.1002, 0.6361], ["O", 0.0482, 0.1147, 0.7309], ["Si", 0.5134, 0.1537, 0.2239], ["O", 0.4728, 0.2312, 0.3407], ["O", 0.3715, 0.6546, 0.3289], ["O", 0.8333, 0.9898, 0.6772], ["H", 0.5382, 0.9805, 0.1966], ["H", 0.3101, 0.2762, 0.1963], ["H", 0.5697, 0.3391, 0.1774], ["H", 0.8791, 0.9156, 0.2092], ["H", 0.2751, 0.2198, 0.9103], ["H", 0.757, 0.7462, 0.8972], ["H", 0.9605, 0.5702, 0.8821], ["H", 0.5262, 0.9129, 0.914]]}, "structure_after_r2scan": {"lattice_angstrom": [[10.97, 0.0, 0.0], [-5.485, 9.5, 0.0], [0.0, 0.0, 29.132]], "sites_fractional": [["W", 0.1771, 0.6704, 0.0469], ["S", 0.8445, 0.3379, 0.9927], ["S", 0.8432, 0.337, 0.1006], ["W", 0.3438, 0.0041, 0.0467], ["S", 0.0106, 0.6713, 0.9932], ["S", 0.0102, 0.6698, 0.1009], ["W", 0.1769, 0.1704, 0.0469], ["S", 0.8454, 0.838, 0.9939], ["S", 0.8441, 0.8377, 0.1013], ["W", 0.3434, 0.5042, 0.0469], ["S", 0.0103, 0.1705, 0.9931], ["S", 0.0109, 0.1711, 0.101], ["W", 0.5099, 0.837, 0.0471], ["S", 0.1769, 0.5041, 0.993], ["S", 0.177, 0.5038, 0.1009], ["W", 0.5108, 0.3381, 0.0457], ["S", 0.1766, 0.0034, 0.9932], ["S", 0.1783, 0.0049, 0.1011], ["W", 0.6773, 0.6712, 0.0472], ["S", 0.3425, 0.3373, 0.9926], ["S", 0.3449, 0.3376, 0.1002], ["W", 0.8444, 0.0042, 0.0472], ["S", 0.5103, 0.6704, 0.9936], ["S", 0.51, 0.6706, 0.1011], ["W", 0.6774, 0.1712, 0.0464], ["S", 0.3434, 0.8371, 0.9931], ["S", 0.3432, 0.8373, 0.1007], ["W", 0.8436, 0.5039, 0.0467], ["S", 0.5102, 0.1701, 0.9922], ["S", 0.5112, 0.1729, 0.0992], ["W", 0.011, 0.8377, 0.0475], ["S", 0.6783, 0.5062, 0.9926], ["S", 0.6763, 0.5029, 0.1005], ["W", 0.0105, 0.3374, 0.0469], ["S", 0.6775, 0.0035, 0.9932], ["S", 0.6771, 0.0047, 0.1007], ["O", 0.6793, 0.8705, 0.4483], ["Si", 0.4576, 0.9488, 0.6351], ["O", 0.9892, 0.467, 0.5701], ["O", 0.7359, 0.5846, 0.5365], ["O", 0.1177, 0.2588, 0.4496], ["O", 0.7861, 0.8427, 0.222], ["Si", 0.8832, 0.9869, 0.7283], ["O", 0.7287, 0.8172, 0.5328], ["Si", 0.1546, 0.2958, 0.3964], ["Si", 0.2223, 0.3218, 0.2594], ["O", 0.0546, 0.7044, 0.6051], ["O", 0.9913, 0.3683, 0.7276], ["Si", 0.8834, 0.3541, 0.6884], ["O", 0.2485, 0.1587, 0.7915], ["Si", 0.4095, 0.0791, 0.3183], ["O", 0.3828, 0.0822, 0.2633], ["Si", 0.1828, 0.2225, 0.7568], ["Si", 0.5702, 0.1907, 0.7014], ["O", 0.5031, 0.164, 0.7523], ["Si", 0.7306, 0.8787, 0.2688], ["O", 0.9246, 0.6631, 0.362], ["O", 0.6892, 0.7374, 0.9064], ["O", 0.4468, 0.6615, 0.4124], ["Si", 0.6482, 0.9352, 0.7879], ["Si", 0.9478, 0.1535, 0.3138], ["O", 0.4811, 0.4882, 0.3321], ["Si", 0.6636, 0.0693, 0.565], ["O", 0.8759, 0.2398, 0.6528], ["O", 0.7062, 0.3096, 0.8139], ["O", 0.4546, 0.8032, 0.646], ["O", 0.3157, 0.8719, 0.726], ["O", 0.3028, 0.9327, 0.6407], ["O", 0.4392, 0.3761, 0.8385], ["O", 0.192, 0.4559, 0.3862], ["O", 0.7308, 0.3051, 0.71], ["Si", 0.0861, 0.6356, 0.5608], ["O", 0.0146, 0.6709, 0.5173], ["O", 0.5044, 0.0035, 0.5832], ["Zr", 0.3502, 0.6113, 0.6062], ["Si", 0.0411, 0.1983, 0.4977], ["O", 0.274, 0.2135, 0.62], ["O", 0.196, 0.6268, 0.6626], ["O", 0.1557, 0.3341, 0.7829], ["Si", 0.0612, 0.6467, 0.6553], ["O", 0.6645, 0.5981, 0.8032], ["O", 0.9217, 0.0357, 0.4917], ["Zr", 0.7765, 0.6309, 0.7477], ["O", 0.3096, 0.305, 0.7112], ["O", 0.5675, 0.6093, 0.4788], ["O", 0.6033, 0.725, 0.2856], ["O", 0.8847, 0.5538, 0.7757], ["Si", 0.8592, 0.449, 0.8188], ["O", 0.5042, 0.8288, 0.9015], ["O", 0.8641, 0.8361, 0.7418], ["O", 0.957, 0.2775, 0.5122], ["O", 0.6582, 0.9754, 0.2596], ["O", 0.9883, 0.4162, 0.8165], ["Si", 0.6703, 0.1073, 0.2893], ["Si", 0.5894, 0.7688, 0.8732], ["Si", 0.3399, 0.2072, 0.839], ["O", 0.2306, 0.1522, 0.8811], ["O", 0.058, 0.2596, 0.2749], ["O", 0.4904, 0.0381, 0.1868], ["Zr", 0.1249, 0.8041, 0.3776], ["Si", 0.3088, 0.6223, 0.3821], ["Si", 0.2243, 0.9039, 0.6905], ["O", 0.2488, 0.6718, 0.5619], ["O", 0.1567, 0.2206, 0.537], ["O", 0.0132, 0.1353, 0.6124], ["O", 0.5049, 0.6057, 0.5693], ["Si", 0.8597, 0.7069, 0.4058], ["Si", 0.4459, 0.4824, 0.7144], ["O", 0.0091, 0.8528, 0.4183], ["O", 0.4418, 0.1404, 0.8393], ["O", 0.8692, 0.9829, 0.3012], ["O", 0.2317, 0.71, 0.3956], ["O", 0.7961, 0.0334, 0.7616], ["O", 0.6742, 0.0209, 0.514], ["O", 0.4903, 0.2792, 0.2013], ["O", 0.211, 0.5901, 0.7627], ["O", 0.6028, 0.5103, 0.7092], ["O", 0.686, 0.8725, 0.8325], ["O", 0.4205, 0.5128, 0.7664], ["O", 0.2129, 0.4082, 0.6038], ["Si", 0.3857, 0.3194, 0.3401], ["O", 0.5907, 0.0341, 0.8077], ["Si", 0.1643, 0.2482, 0.592], ["O", 0.6544, 0.2102, 0.2525], ["O", 0.5636, 0.0601, 0.6737], ["O", 0.223, 0.0498, 0.6972], ["O", 0.817, 0.4139, 0.5002], ["Si", 0.5986, 0.7062, 0.4332], ["Si", 0.499, 0.5282, 0.8155], ["O", 0.4679, 0.6241, 0.8496], ["Si", 0.848, 0.5743, 0.5018], ["Si", 0.8762, 0.3471, 0.5369], ["O", 0.2629, 0.9645, 0.341], ["O", 0.0656, 0.7689, 0.6894], ["Si", 0.7536, 0.9381, 0.4966], ["Si", 0.0872, 0.4335, 0.7728], ["O", 0.0265, 0.1873, 0.3631], ["Si", 0.6285, 0.6475, 0.5314], ["O", 0.7415, 0.0157, 0.5998], ["O", 0.2164, 0.2651, 0.208], ["O", 0.2947, 0.2857, 0.3867], ["O", 0.2788, 0.2533, 0.2971], ["Si", 0.4507, 0.5944, 0.3008], ["Zr", 0.3571, 0.7149, 0.7185], ["Si", 0.3193, 0.1941, 0.6699], ["O", 0.3355, 0.493, 0.2618], ["O", 0.7425, 0.2379, 0.5669], ["O", 0.9176, 0.5032, 0.6667], ["Si", 0.5638, 0.1636, 0.8033], ["O", 0.827, 0.6076, 0.4501], ["O", 0.5375, 0.8142, 0.7542], ["O", 0.8609, 0.5192, 0.8681], ["O", 0.5375, 0.0455, 0.3245], ["O", 0.4831, 0.2433, 0.6696], ["O", 0.8189, 0.1868, 0.3157], ["O", 0.3999, 0.5647, 0.68], ["O", 0.7102, 0.7009, 0.3968], ["Si", 0.8663, 0.0949, 0.6362], ["O", 0.0458, 0.1121, 0.7304], ["Si", 0.5056, 0.1531, 0.2249], ["O", 0.4703, 0.2347, 0.3413], ["O", 0.3673, 0.6571, 0.3296], ["O", 0.8329, 0.9819, 0.6762], ["H", 0.5264, 0.9779, 0.1964], ["H", 0.3049, 0.2761, 0.1971], ["H", 0.5591, 0.3389, 0.1789], ["H", 0.8763, 0.9127, 0.2105], ["H", 0.2603, 0.197, 0.9106], ["H", 0.7596, 0.7223, 0.8921], ["H", 0.9495, 0.5667, 0.8839], ["H", 0.5556, 0.923, 0.9134]]}, "definitions": "The barrier for holes is the channel's valence edge less the insulator's, and that for electrons is the insulator's conduction edge less the channel's. By our own rule, the glass's valence edge passes over one filled level for every 20 anions, which in oxides usually puts it 0.2 to 0.7 eV under the highest, and with nitrogen can put it further. Its conduction edge passes over up to as many empty levels that are spread over fewer than ten atoms.", "run_times": ["r²SCAN and HSE06 on the channel in our DFT code, 2 runs (3 to 12 atoms): 22 to 28 s each on 16 vCPUs (AMD EPYC, Intel Xeon).", "melt, quench and vibrations of the glass with PET-MAD, 6 runs (114 atoms): 2,374 to 2,482 s each on 4 vCPUs (AMD EPYC).", "r²SCAN relaxation of the glass in our DFT code, 6 runs (114 atoms): 124 to 277 s each on 16 vCPUs (AMD EPYC, Intel Xeon).", "levels of the glass in our DFT code, once with HSE06 and twice with dielectric-dependent PBE0, 6 runs (114 atoms): 188 to 464 s each on 16 vCPUs (AMD EPYC, Intel Xeon).", "melt and quench of the film with PET-MAD, 16 runs (135 atoms): 1,825 to 2,632 s each on 4 vCPUs (AMD EPYC).", "relaxation of the sheet on the film with PET-MAD and D3, 16 runs (171 atoms): 343 to 940 s each on 4 vCPUs (AMD EPYC).", "r²SCAN+rVV10 relaxation of the stack in our DFT code, 16 runs (171 atoms): 66 to 147 s each on 16 vCPUs (AMD EPYC, Intel Xeon)."]}